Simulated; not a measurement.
{"material": "TaNi₂Ga on ZnTe(001)", "family": "metallic compounds on III–V and II–VI semiconductors", "design": {"semiconductor": "ZnTe", "face": "(001)", "contact": "TaNi2Ga"}, "name": "TaNi₂Ga on ZnTe(001)", "semiconductor": "ZnTe", "semiconductor_face": "(001)", "contact": "TaNi2Ga", "contact_structure": "relaxed from COD 1522471", "contact_space_group": "Fm-3m", "spin": "none, so any magnetic order is left out", "terminating_element": null, "segregated_element": null, "method": "Periodic cells of alternating semiconductor and contact, each with two interfaces and its own orientation of the contact, which takes the strain. The learned potential PET-MAD chose each cell's endings and arrangement. Our DFT code then relaxed all but the semiconductor's middle in r²SCAN (PAW, 480 eV). A barrier joins r²SCAN's Fermi level to the bulk's HSE06 band edges through the electrostatic potential in that middle, with spin–orbit coupling in the valence edge. It and the interface energy are means of the cell's two interfaces. The interface energy is against the bulk semiconductor and the strained contact, whose strain energy is the learned potential's, at the chemical potentials given, and against the pure element for any added atoms. A relaxation has settled once its forces are under 0.12 eV/Å and the next step promises under 0.03 eV, or once they are under 0.35 eV/Å and two steps have gained under 0.03 eV.", "check_against_measurements": {"summary": "This method failed its comparison with measurements on such contacts. Against 47 published barriers of cleanly laid contacts on III–V crystals, nearly all pure metals and two on an antimony-covered face, it was 0.30 eV off (root mean square), and 0.19 eV too low on average. The difference between two contacts on one crystal was 0.22 eV off, which is worse than the 0.17 eV of predicting none, though the difference between two semiconductors under one metal did beat that. These compounds, the ordered alloys and interface energies are unchecked. So these values are this method's, and aren't known to be a real contact's.", "properties": {}}, "notes": ["every interface is clean and at 0 K; the search lets the outer 3 to 4 Å of each crystal mix, which for a reactive metal can take up most or all of the contact, as that may be only 11 Å thick", "the search is short and can miss the lowest arrangement, and the barriers have no image lowering or band bending", "the k-mesh is shifted to leave out the zone's centre, so states at a band's very edge aren't sampled; a negative barrier means that the Fermi level lies in the band, and its size is rough", "VASP supplied the band edges' small steps from the k-mesh to the true extrema, and the spin–orbit shift", "the comparison with measurements above has no II–VI crystal; in a separate one, electron barriers on ZnS, ZnTe and CdTe were nearly 0.4 eV too low"], "caution": "Some of these results are doubtful; see the notes after them.", "electron_barrier_eV": 1.44, "hole_barrier_eV": 0.52, "hse06_band_gap_eV": 1.96, "interface_energy_J_per_m2": 0.99, "values_are": "means over the cells", "cells_without_a_result": 0, "barrier_standard_error_eV": 0.32, "barrier_standard_error_is": "from the difference between a cell's two interfaces", "chemical_potentials_against_the_elements_eV": {"Zn": -0.57, "Te": -0.57, "Ta": -0.49, "Ni": -0.25, "Ga": -0.49}, "cells": [{"contact_face": "(100)", "contact_strains_percent": [3.2, 3.2], "area_angstrom2": 37.4, "formula": "Ga8Ni18Ta8Te16Zn13", "electron_barrier_eV": 1.51, "hole_barrier_eV": 0.45, "interface_energy_J_per_m2": 0.66, "rough_electron_barriers_at_the_semiconductors_upper_and_lower_faces_from_the_field_in_its_middle_eV": [2.14, 0.88], "k_mesh": [4, 4, 1], "largest_force_eV_per_angstrom": 0.074, "relaxation_settled": true, "thickest_mixed_layer_angstrom": 0.0, "contact_atoms": 34, "contact_atoms_over_3.6_angstrom_from_the_semiconductors": 24, "structure_from_the_learned_potential": {"lattice_angstrom": [[4.324, 4.324, 0.0], [-4.324, 4.324, 0.0], [4.199, -0.02, 35.215]], "species": ["Ni", "Ni", "Ni", "Ni", "Ta", "Ta", "Ga", "Ga", "Ni", "Ni", "Te", "Te", "Zn", "Zn", "Te", "Te", "Zn", "Zn", "Te", "Te", "Zn", "Zn", "Te", "Te", "Zn", "Zn", "Te", "Te", "Zn", "Zn", "Te", "Te", "Zn", "Zn", "Te", "Te", "Zn", "Te", "Te", "Ni", "Ni", "Ni", "Ni", "Ga", "Ga", "Ta", "Ta", "Ni", "Ni", "Ni", "Ni", "Ta", "Ta", "Ga", "Ga", "Ni", "Ni", "Ni", "Ni", "Ta", "Ta", "Ga", "Ga"], "cartesian_positions_angstrom": [[1.926, 6.49, -14.136], [1.925, 2.166, -14.136], [0.2, 4.331, -14.071], [-4.124, 4.331, -14.068], [-1.954, 4.329, -12.772], [2.368, 4.329, -12.771], [0.039, 6.488, -12.558], [0.039, 2.165, -12.558], [-2.08, 6.494, -11.469], [-2.08, 2.17, -11.469], [2.14, 4.329, -9.944], [-2.183, 4.329, -9.945], [4.291, 4.324, -8.403], [-0.033, 4.324, -8.403], [0.0, 2.163, -6.895], [0.0, 6.487, -6.895], [2.162, 6.486, -5.35], [2.162, 2.162, -5.35], [-2.162, 4.324, -3.822], [2.162, 4.324, -3.822], [4.324, 4.324, -2.293], [0.0, 4.324, -2.293], [0.0, 2.162, -0.764], [0.0, 6.486, -0.764], [2.162, 6.486, 0.764], [2.162, 2.162, 0.764], [-2.162, 4.324, 2.293], [2.162, 4.324, 2.293], [4.324, 4.324, 3.822], [0.0, 4.324, 3.822], [0.0, 2.162, 5.35], [0.0, 6.486, 5.35], [2.162, 6.481, 6.911], [2.161, 2.161, 6.909], [-2.395, 4.322, 8.446], [2.397, 4.32, 8.448], [-0.001, 4.324, 9.16], [0.039, 6.47, 11.272], [0.039, 2.153, 11.272], [-2.105, 6.454, 12.77], [-2.104, 2.124, 12.771], [4.192, 4.314, 12.774], [-0.126, 4.313, 12.79], [2.028, 4.292, 13.944], [-2.298, 4.293, 13.941], [0.044, 6.471, 14.111], [0.043, 2.148, 14.111], [-2.089, 6.452, 15.434], [-2.09, 2.126, 15.435], [4.009, 4.312, 15.466], [-0.316, 4.313, 15.472], [-2.427, 4.29, 16.821], [1.901, 4.29, 16.823], [-0.156, 2.144, 16.922], [-0.157, 6.472, 16.923], [-0.214, 4.323, 18.289], [4.115, 4.324, 18.303], [1.895, 2.121, 18.279], [1.896, 6.447, 18.277], [-0.289, 6.474, 19.751], [-0.29, 2.151, 19.752], [2.021, 4.296, 19.639], [-2.299, 4.296, 19.64]]}, "structure_relaxed_in_r2scan": {"lattice_angstrom": [[4.324, 4.324, 0.0], [-4.324, 4.324, 0.0], [4.221, -0.018, 35.128]], "species": ["Ni", "Ni", "Ni", "Ni", "Ta", "Ta", "Ga", "Ga", "Ni", "Ni", "Te", "Te", "Zn", "Zn", "Te", "Te", "Zn", "Zn", "Te", "Te", "Zn", "Zn", "Te", "Te", "Zn", "Zn", "Te", "Te", "Zn", "Zn", "Te", "Te", "Zn", "Zn", "Te", "Te", "Zn", "Te", "Te", "Ni", "Ni", "Ni", "Ni", "Ga", "Ga", "Ta", "Ta", "Ni", "Ni", "Ni", "Ni", "Ta", "Ta", "Ga", "Ga", "Ni", "Ni", "Ni", "Ni", "Ta", "Ta", "Ga", "Ga"], "cartesian_positions_angstrom": [[1.989, 6.486, -14.095], [1.989, 2.162, -14.095], [0.174, 4.324, -14.094], [-4.149, 4.324, -14.093], [-2.024, 4.324, -12.762], [2.3, 4.324, -12.762], [0.006, 6.486, -12.628], [0.006, 2.162, -12.628], [-2.118, 6.486, -11.476], [-2.118, 2.162, -11.476], [2.152, 4.324, -9.949], [-2.171, 4.324, -9.949], [4.31, 4.324, -8.402], [-0.013, 4.324, -8.402], [0.001, 2.162, -6.894], [0.001, 6.486, -6.894], [2.162, 6.486, -5.35], [2.162, 2.162, -5.35], [-2.162, 4.324, -3.822], [2.162, 4.324, -3.822], [4.324, 4.324, -2.293], [0.0, 4.324, -2.293], [0.0, 2.162, -0.764], [0.0, 6.486, -0.764], [2.162, 6.486, 0.764], [2.162, 2.162, 0.764], [-2.162, 4.324, 2.293], [2.162, 4.324, 2.293], [4.324, 4.324, 3.822], [0.0, 4.324, 3.822], [0.0, 2.162, 5.35], [0.0, 6.486, 5.35], [2.158, 6.484, 6.899], [2.158, 2.154, 6.899], [-2.418, 4.319, 8.435], [2.35, 4.319, 8.441], [-0.035, 4.32, 9.16], [-0.149, 6.48, 11.293], [-0.149, 2.138, 11.293], [-2.338, 6.466, 12.827], [-2.338, 2.15, 12.827], [4.269, 4.309, 12.831], [-0.064, 4.309, 12.816], [2.112, 4.308, 14.043], [-2.203, 4.308, 14.05], [-0.174, 6.468, 14.119], [-0.174, 2.148, 14.119], [-2.377, 6.47, 15.461], [-2.377, 2.145, 15.461], [4.387, 4.308, 15.478], [0.066, 4.309, 15.479], [-2.14, 4.308, 16.862], [2.182, 4.308, 16.862], [-0.165, 2.145, 16.869], [-0.165, 6.469, 16.869], [0.075, 4.306, 18.228], [4.397, 4.306, 18.226], [1.904, 2.146, 18.266], [1.904, 6.47, 18.266], [-0.208, 6.467, 19.639], [-0.208, 2.144, 19.639], [2.158, 4.306, 19.62], [-2.167, 4.306, 19.62]]}}, {"contact_face": "(110)", "contact_strains_percent": [3.2, -2.7], "area_angstrom2": 74.8, "formula": "Ga21Ni42Ta21Te32Zn27", "electron_barrier_eV": 1.23, "hole_barrier_eV": 0.73, "interface_energy_J_per_m2": 1.2, "rough_electron_barriers_at_the_semiconductors_upper_and_lower_faces_from_the_field_in_its_middle_eV": [1.86, 0.61], "k_mesh": [4, 2, 1], "largest_force_eV_per_angstrom": 0.114, "relaxation_settled": true, "thickest_mixed_layer_angstrom": 0.0, "contact_atoms": 84, "contact_atoms_over_3.6_angstrom_from_the_semiconductors": 61, "structure_from_the_learned_potential": {"lattice_angstrom": [[4.324, 4.324, 0.0], [-8.647, 8.647, 0.0], [-1.469, -2.845, 38.224]], "species": ["Ta", "Ta", "Ga", "Ta", "Ga", "Ga", "Ni", "Ni", "Ni", "Ni", "Ni", "Ni", "Ni", "Ni", "Ni", "Ga", "Ga", "Ni", "Ga", "Ni", "Ni", "Ta", "Ta", "Ta", "Te", "Te", "Te", "Te", "Zn", "Zn", "Zn", "Zn", "Te", "Te", "Te", "Te", "Zn", "Zn", "Zn", "Zn", "Te", "Te", "Te", "Te", "Zn", "Zn", "Zn", "Zn", "Te", "Te", "Te", "Te", "Zn", "Zn", "Zn", "Zn", "Te", "Te", "Te", "Te", "Zn", "Zn", "Zn", "Zn", "Te", "Te", "Te", "Te", "Zn", "Zn", "Zn", "Zn", "Te", "Te", "Te", "Te", "Zn", "Zn", "Te", "Te", "Zn", "Te", "Te", "Ta", "Ta", "Ta", "Ga", "Ni", "Ni", "Ni", "Ni", "Ga", "Ni", "Ga", "Ni", "Ni", "Ni", "Ni", "Ni", "Ni", "Ni", "Ga", "Ta", "Ga", "Ta", "Ga", "Ta", "Ni", "Ni", "Ni", "Ta", "Ta", "Ta", "Ga", "Ga", "Ga", "Ni", "Ni", "Ni", "Ni", "Ni", "Ni", "Ta", "Ta", "Ta", "Ga", "Ga", "Ga", "Ni", "Ni", "Ni", "Ni", "Ni", "Ni", "Ta", "Ta", "Ta", "Ga", "Ga", "Ga", "Ni", "Ni", "Ni"], "cartesian_positions_angstrom": [[-0.667, 5.06, -14.509], [-3.652, 7.857, -14.414], [4.356, 4.286, -14.294], [2.154, 2.152, -14.234], [-1.441, 10.094, -14.303], [-2.872, 2.864, -14.333], [-1.007, 7.717, -14.279], [-0.467, 2.367, -14.164], [-3.332, 5.24, -14.207], [-3.834, 10.51, -14.308], [1.96, 4.755, -14.027], [-6.243, 8.178, -13.984], [-4.59, 6.834, -12.41], [0.245, 6.073, -12.491], [-2.615, 8.821, -12.417], [0.685, 3.546, -12.314], [-2.144, 6.481, -12.372], [-1.666, 4.15, -12.462], [-4.983, 9.452, -12.324], [0.922, 0.992, -12.272], [-5.289, 11.986, -12.265], [0.02, 8.586, -12.101], [2.725, 5.928, -11.964], [-2.797, 11.372, -11.97], [-2.098, 9.296, -9.999], [-2.193, 3.716, -10.014], [-6.678, 8.909, -9.911], [2.332, 4.075, -9.881], [-4.35, 8.663, -8.537], [0.03, 4.305, -8.505], [0.012, 8.648, -8.449], [-8.646, 8.643, -8.172], [-0.01, 2.221, -6.844], [-0.032, 6.469, -6.965], [-4.289, 6.51, -6.969], [-4.313, 10.739, -6.851], [-2.162, 10.809, -5.35], [2.162, 2.162, -5.35], [2.162, 6.486, -5.35], [-2.162, 6.486, -5.35], [-6.486, 8.647, -3.822], [2.162, 4.324, -3.822], [-2.162, 4.324, -3.822], [-2.162, 8.647, -3.822], [0.0, 8.647, -2.293], [-4.324, 8.647, -2.293], [4.324, 4.324, -2.293], [0.0, 4.324, -2.293], [-4.324, 6.486, -0.764], [-4.324, 10.809, -0.764], [0.0, 2.162, -0.764], [0.0, 6.486, -0.764], [2.162, 6.486, 0.764], [-2.162, 6.486, 0.764], [-2.162, 10.809, 0.764], [2.162, 2.162, 0.764], [-2.162, 4.324, 2.293], [-2.162, 8.647, 2.293], [-6.486, 8.647, 2.293], [2.162, 4.324, 2.293], [4.324, 4.324, 3.822], [0.0, 4.324, 3.822], [0.0, 8.647, 3.822], [-4.324, 8.647, 3.822], [0.0, 2.162, 5.35], [0.0, 6.486, 5.35], [-4.324, 6.486, 5.35], [-4.324, 10.809, 5.35], [-2.162, 10.868, 6.889], [2.152, 2.148, 6.898], [2.17, 6.46, 6.894], [-2.141, 6.453, 6.894], [-2.408, 4.328, 8.377], [2.361, 4.295, 8.407], [-6.796, 8.625, 8.446], [-2.002, 8.693, 8.563], [-0.025, 4.428, 9.193], [-4.435, 8.492, 9.249], [-3.839, 6.554, 11.292], [0.302, 6.351, 11.178], [-1.432, 8.609, 11.323], [-0.439, 2.607, 11.345], [-5.417, 10.276, 11.525], [-1.601, 6.213, 13.192], [1.513, 3.074, 13.23], [-4.043, 8.677, 13.34], [-0.655, 0.813, 13.437], [1.033, 5.534, 13.525], [-1.05, 3.74, 13.529], [-6.696, 9.151, 13.635], [-1.607, 8.653, 13.743], [-6.49, 6.675, 13.641], [-4.545, 11.378, 13.669], [-3.515, 3.814, 13.585], [-4.122, 6.154, 13.785], [0.523, 2.087, 15.256], [-0.361, 6.908, 15.368], [-5.221, 7.877, 15.421], [-2.322, 5.0, 15.406], [2.489, 4.11, 15.363], [-3.34, 9.819, 15.557], [-2.8, 7.392, 15.592], [-2.049, 2.391, 15.454], [-5.721, 10.299, 15.587], [-7.832, 8.145, 15.628], [0.069, 4.493, 15.532], [-5.006, 5.224, 15.838], [-4.637, 11.245, 17.685], [1.282, 5.665, 17.433], [-1.875, 8.302, 17.829], [-1.259, 5.87, 17.596], [-4.347, 8.745, 17.696], [1.484, 3.128, 17.581], [-0.662, 0.841, 17.574], [-3.554, 3.735, 17.61], [-6.456, 6.685, 17.676], [-1.109, 3.276, 17.706], [-3.665, 6.292, 17.706], [-6.829, 9.29, 17.748], [0.42, 2.088, 19.626], [-2.423, 4.718, 19.667], [-5.503, 7.715, 19.896], [-4.955, 5.235, 19.629], [-7.986, 8.148, 19.722], [-2.154, 2.15, 19.728], [0.048, 4.539, 19.614], [-2.944, 7.308, 19.823], [-5.723, 10.174, 19.813], [-0.406, 7.054, 19.743], [-3.18, 9.929, 19.708], [2.42, 3.919, 19.919], [1.023, 5.291, 21.775], [-1.673, 8.436, 21.594], [-4.623, 11.378, 21.784], [-4.257, 8.802, 21.871], [1.436, 2.796, 21.911], [-1.457, 5.884, 21.793], [-3.541, 3.668, 21.786], [-6.521, 6.502, 21.91], [-0.696, 0.823, 21.862], [-4.023, 6.206, 21.853], [-6.836, 8.886, 21.901], [-0.982, 3.412, 21.584]]}, "structure_relaxed_in_r2scan": {"lattice_angstrom": [[4.324, 4.324, 0.0], [-8.647, 8.647, 0.0], [-1.373, -2.702, 38.093]], "species": ["Ta", "Ta", "Ga", "Ta", "Ga", "Ga", "Ni", "Ni", "Ni", "Ni", "Ni", "Ni", "Ni", "Ni", "Ni", "Ga", "Ga", "Ni", "Ga", "Ni", "Ni", "Ta", "Ta", "Ta", "Te", "Te", "Te", "Te", "Zn", "Zn", "Zn", "Zn", "Te", "Te", "Te", "Te", "Zn", "Zn", "Zn", "Zn", "Te", "Te", "Te", "Te", "Zn", "Zn", "Zn", "Zn", "Te", "Te", "Te", "Te", "Zn", "Zn", "Zn", "Zn", "Te", "Te", "Te", "Te", "Zn", "Zn", "Zn", "Zn", "Te", "Te", "Te", "Te", "Zn", "Zn", "Zn", "Zn", "Te", "Te", "Te", "Te", "Zn", "Zn", "Te", "Te", "Zn", "Te", "Te", "Ta", "Ta", "Ta", "Ga", "Ni", "Ni", "Ni", "Ni", "Ga", "Ni", "Ga", "Ni", "Ni", "Ni", "Ni", "Ni", "Ni", "Ni", "Ga", "Ta", "Ga", "Ta", "Ga", "Ta", "Ni", "Ni", "Ni", "Ta", "Ta", "Ta", "Ga", "Ga", "Ga", "Ni", "Ni", "Ni", "Ni", "Ni", "Ni", "Ta", "Ta", "Ta", "Ga", "Ga", "Ga", "Ni", "Ni", "Ni", "Ni", "Ni", "Ni", "Ta", "Ta", "Ta", "Ga", "Ga", "Ga", "Ni", "Ni", "Ni"], "cartesian_positions_angstrom": [[-0.712, 5.054, -14.405], [-3.659, 7.846, -14.334], [4.311, 4.293, -14.182], [2.131, 2.133, -14.219], [-1.468, 10.044, -14.245], [-2.885, 2.87, -14.319], [-1.055, 7.644, -14.238], [-0.446, 2.391, -14.193], [-3.313, 5.264, -14.184], [-3.91, 10.496, -14.196], [1.906, 4.73, -14.104], [-6.251, 8.173, -14.052], [-4.646, 6.809, -12.375], [0.286, 6.103, -12.456], [-2.678, 8.801, -12.339], [0.681, 3.579, -12.333], [-2.16, 6.46, -12.288], [-1.686, 4.113, -12.404], [-5.041, 9.364, -12.299], [0.977, 1.062, -12.212], [-5.35, 11.869, -12.214], [-0.012, 8.597, -12.061], [2.749, 5.856, -11.983], [-2.816, 11.397, -11.958], [-2.115, 9.356, -9.972], [-2.192, 3.607, -10.003], [-6.706, 8.904, -9.876], [2.363, 4.044, -9.875], [-4.357, 8.658, -8.528], [0.031, 4.31, -8.536], [0.013, 8.641, -8.489], [-8.665, 8.649, -8.127], [-0.008, 2.24, -6.831], [-0.032, 6.47, -6.97], [-4.287, 6.495, -6.969], [-4.318, 10.731, -6.83], [-2.162, 10.809, -5.35], [2.162, 2.162, -5.35], [2.162, 6.486, -5.35], [-2.162, 6.486, -5.35], [-6.486, 8.647, -3.822], [2.162, 4.324, -3.822], [-2.162, 4.324, -3.822], [-2.162, 8.647, -3.822], [0.0, 8.647, -2.293], [-4.324, 8.647, -2.293], [4.324, 4.324, -2.293], [0.0, 4.324, -2.293], [-4.324, 6.486, -0.764], [-4.324, 10.809, -0.764], [0.0, 2.162, -0.764], [0.0, 6.486, -0.764], [2.162, 6.486, 0.764], [-2.162, 6.486, 0.764], [-2.162, 10.809, 0.764], [2.162, 2.162, 0.764], [-2.162, 4.324, 2.293], [-2.162, 8.647, 2.293], [-6.486, 8.647, 2.293], [2.162, 4.324, 2.293], [4.324, 4.324, 3.822], [0.0, 4.324, 3.822], [0.0, 8.647, 3.822], [-4.324, 8.647, 3.822], [0.0, 2.162, 5.35], [0.0, 6.486, 5.35], [-4.324, 6.486, 5.35], [-4.324, 10.809, 5.35], [-2.163, 10.883, 6.89], [2.154, 2.149, 6.915], [2.172, 6.443, 6.897], [-2.14, 6.428, 6.898], [-2.398, 4.308, 8.376], [2.37, 4.296, 8.416], [-6.787, 8.625, 8.452], [-2.015, 8.691, 8.548], [-0.021, 4.402, 9.224], [-4.428, 8.51, 9.295], [-3.798, 6.527, 11.279], [0.276, 6.336, 11.207], [-1.443, 8.646, 11.301], [-0.448, 2.621, 11.412], [-5.468, 10.326, 11.573], [-1.629, 6.169, 13.198], [1.465, 3.091, 13.341], [-4.12, 8.689, 13.336], [-0.685, 0.846, 13.499], [1.047, 5.568, 13.549], [-1.135, 3.699, 13.584], [-6.734, 9.163, 13.64], [-1.692, 8.606, 13.7], [-6.515, 6.681, 13.594], [-4.577, 11.423, 13.689], [-3.579, 3.821, 13.62], [-4.152, 6.172, 13.741], [0.456, 2.043, 15.356], [-0.414, 6.96, 15.419], [-5.253, 7.84, 15.422], [-2.389, 4.964, 15.466], [2.518, 4.124, 15.488], [-3.305, 9.831, 15.545], [-2.849, 7.377, 15.602], [-2.107, 2.376, 15.513], [-5.724, 10.288, 15.607], [-7.827, 8.136, 15.618], [0.049, 4.505, 15.542], [-5.039, 5.232, 15.74], [-4.616, 11.328, 17.703], [1.162, 5.594, 17.499], [-1.808, 8.429, 17.754], [-1.377, 5.937, 17.61], [-4.314, 8.795, 17.657], [1.492, 3.062, 17.6], [-0.675, 0.882, 17.591], [-3.556, 3.756, 17.585], [-6.44, 6.684, 17.67], [-1.041, 3.39, 17.611], [-3.844, 6.276, 17.716], [-6.826, 9.207, 17.751], [0.4, 1.994, 19.647], [-2.488, 4.832, 19.664], [-5.371, 7.788, 19.773], [-5.007, 5.246, 19.721], [-7.887, 8.097, 19.754], [-2.13, 2.309, 19.633], [0.057, 4.52, 19.615], [-2.866, 7.358, 19.732], [-5.724, 10.271, 19.749], [-0.333, 7.068, 19.675], [-3.226, 9.883, 19.696], [2.554, 4.098, 19.731], [1.128, 5.547, 21.665], [-1.779, 8.445, 21.688], [-4.651, 11.353, 21.815], [-4.274, 8.827, 21.818], [1.47, 3.038, 21.77], [-1.387, 5.932, 21.73], [-3.562, 3.763, 21.748], [-6.464, 6.648, 21.827], [-0.658, 0.892, 21.786], [-3.902, 6.298, 21.798], [-6.806, 9.161, 21.852], [-1.03, 3.431, 21.589]]}}, {"contact_face": "(100)", "contact_strains_percent": [3.2, 3.2], "area_angstrom2": 93.5, "formula": "Ga21Ni50Ta20Te45Zn39", "electron_barrier_eV": 1.58, "hole_barrier_eV": 0.38, "interface_energy_J_per_m2": 1.13, "rough_electron_barriers_at_the_semiconductors_upper_and_lower_faces_from_the_field_in_its_middle_eV": [1.94, 1.22], "k_mesh": [4, 4, 1], "largest_force_eV_per_angstrom": 0.108, "relaxation_settled": true, "thickest_mixed_layer_angstrom": 0.2, "contact_atoms": 91, "contact_atoms_over_3.6_angstrom_from_the_semiconductors": 55, "structure_from_the_learned_potential": {"lattice_angstrom": [[4.324, 8.647, 0.0], [-8.647, 4.324, 0.0], [-3.651, -2.505, 38.828]], "species": ["Ni", "Ni", "Ni", "Ni", "Ni", "Ni", "Ni", "Ni", "Ni", "Ni", "Ta", "Ta", "Ta", "Ta", "Ga", "Ga", "Ga", "Ga", "Ga", "Ta", "Ni", "Ni", "Ni", "Ni", "Ni", "Ni", "Ni", "Ni", "Ni", "Ni", "Te", "Te", "Te", "Zn", "Ga", "Zn", "Te", "Te", "Zn", "Zn", "Zn", "Te", "Te", "Te", "Te", "Te", "Zn", "Zn", "Zn", "Zn", "Zn", "Te", "Te", "Te", "Te", "Te", "Zn", "Zn", "Zn", "Zn", "Zn", "Te", "Te", "Te", "Te", "Te", "Zn", "Zn", "Zn", "Zn", "Zn", "Te", "Te", "Te", "Te", "Te", "Zn", "Zn", "Zn", "Zn", "Zn", "Te", "Te", "Te", "Te", "Te", "Zn", "Zn", "Zn", "Zn", "Zn", "Te", "Te", "Te", "Te", "Te", "Zn", "Zn", "Zn", "Zn", "Zn", "Te", "Te", "Te", "Te", "Te", "Zn", "Zn", "Zn", "Te", "Te", "Te", "Te", "Zn", "Te", "Ni", "Ni", "Ni", "Ni", "Ni", "Ni", "Ni", "Ni", "Ni", "Ni", "Ta", "Ga", "Ga", "Ga", "Ga", "Ga", "Ta", "Ta", "Ta", "Ta", "Ni", "Ni", "Ni", "Ni", "Ni", "Ni", "Ni", "Ni", "Ni", "Ni", "Ta", "Ta", "Ta", "Ta", "Ta", "Ga", "Ga", "Ga", "Ga", "Ga", "Ni", "Ni", "Ni", "Ni", "Ni", "Ni", "Ni", "Ni", "Ni", "Ni", "Ta", "Ta", "Ta", "Ta", "Ta", "Ga", "Ga", "Ga", "Ga", "Ga"], "cartesian_positions_angstrom": [[-4.272, 10.502, -17.531], [-1.454, 10.272, -17.472], [-1.726, 7.041, -17.453], [-2.388, 4.263, -17.376], [1.12, 6.826, -17.421], [1.817, 9.556, -17.37], [-5.031, 7.492, -17.151], [0.964, 3.479, -17.099], [-5.262, 4.729, -17.109], [-8.121, 5.18, -17.092], [-0.5, 5.312, -16.034], [3.124, 7.808, -16.055], [-3.875, 2.708, -16.024], [-3.08, 8.92, -15.959], [-2.583, 11.91, -15.908], [-6.056, 9.341, -15.848], [-0.141, 8.493, -15.996], [-3.529, 5.974, -15.843], [-0.896, 2.374, -15.758], [-6.507, 6.261, -15.441], [1.745, 9.487, -14.839], [-1.747, 7.24, -14.787], [1.146, 6.702, -14.81], [-2.28, 4.146, -14.739], [-1.395, 10.19, -14.584], [0.907, 3.897, -14.399], [-4.727, 7.871, -14.415], [-5.031, 4.345, -14.419], [-8.333, 4.697, -14.422], [-4.113, 10.566, -14.327], [-0.605, 5.665, -13.186], [2.746, 7.748, -13.168], [-3.696, 2.432, -13.169], [-2.797, 8.848, -13.056], [-2.489, 11.904, -13.07], [-5.948, 9.254, -12.856], [0.345, 2.159, -12.664], [-4.593, 6.118, -12.653], [-2.364, 6.324, -11.174], [-1.885, 2.11, -11.118], [-6.454, 6.371, -10.795], [-2.162, 8.704, -10.225], [2.213, 4.523, -10.095], [-6.533, 3.992, -9.902], [2.162, 8.546, -9.856], [-2.16, 4.248, -9.696], [-4.269, 8.687, -8.546], [-0.011, 8.697, -8.472], [4.294, 8.618, -8.346], [0.122, 4.389, -8.368], [-4.439, 4.278, -8.31], [-0.025, 10.769, -6.838], [-4.332, 6.529, -6.934], [-4.318, 10.757, -6.868], [0.036, 2.185, -6.887], [-0.006, 6.546, -6.891], [2.162, 6.486, -5.35], [-2.162, 2.162, -5.35], [-2.162, 6.486, -5.35], [-2.162, 10.809, -5.35], [-6.486, 6.486, -5.35], [2.162, 8.647, -3.822], [-2.162, 4.324, -3.822], [-2.162, 8.647, -3.822], [-6.486, 4.324, -3.822], [-6.486, 8.647, -3.822], [-4.324, 8.647, -2.293], [0.0, 0.0, -2.293], [0.0, 4.324, -2.293], [0.0, 8.647, -2.293], [-4.324, 4.324, -2.293], [-4.324, 10.809, -0.764], [0.0, 2.162, -0.764], [0.0, 6.486, -0.764], [0.0, 10.809, -0.764], [-4.324, 6.486, -0.764], [-2.162, 6.486, 0.764], [-2.162, 10.809, 0.764], [-6.486, 6.486, 0.764], [2.162, 6.486, 0.764], [-2.162, 2.162, 0.764], [-2.162, 8.647, 2.293], [-6.486, 4.324, 2.293], [-6.486, 8.647, 2.293], [2.162, 8.647, 2.293], [-2.162, 4.324, 2.293], [0.0, 4.324, 3.822], [0.0, 8.647, 3.822], [-4.324, 4.324, 3.822], [-4.324, 8.647, 3.822], [-8.647, 4.324, 3.822], [0.0, 6.486, 5.35], [0.0, 10.809, 5.35], [-4.324, 6.486, 5.35], [-4.324, 10.809, 5.35], [0.0, 2.162, 5.35], [-6.455, 6.487, 6.963], [2.174, 6.49, 6.966], [-2.162, 1.994, 6.837], [-2.173, 6.609, 6.83], [-2.164, 10.817, 6.885], [-2.448, 8.673, 8.376], [-2.248, 4.296, 8.206], [-6.599, 4.322, 8.415], [2.36, 8.629, 8.473], [-6.411, 8.677, 8.712], [-0.064, 8.57, 9.245], [-0.15, 4.461, 9.655], [-4.381, 4.024, 9.665], [-0.323, 6.704, 11.154], [-0.082, 10.392, 11.191], [-4.059, 5.945, 11.64], [-0.846, 2.597, 11.649], [2.432, 4.944, 11.615], [-3.231, 12.102, 11.72], [-2.064, 7.0, 12.978], [1.605, 10.064, 13.018], [-1.744, 10.456, 13.058], [1.264, 6.689, 13.036], [-2.467, 4.273, 13.177], [-5.101, 7.754, 13.184], [-5.602, 4.603, 13.243], [-4.616, 10.559, 13.196], [0.768, 3.732, 13.268], [0.206, 0.924, 13.273], [-0.233, 8.533, 13.949], [-3.214, 8.868, 14.276], [2.765, 8.159, 14.244], [-4.167, 2.916, 14.351], [-0.623, 5.47, 14.328], [-6.662, 6.369, 14.502], [-3.781, 5.971, 14.482], [-1.158, 2.625, 14.523], [2.339, 5.109, 14.526], [-2.986, 11.994, 14.57], [-1.762, 7.27, 15.591], [-1.446, 10.089, 15.616], [1.352, 9.681, 15.655], [0.912, 7.006, 15.686], [0.126, 0.919, 15.878], [-5.373, 4.499, 15.892], [-2.544, 4.299, 15.91], [-5.016, 7.763, 15.97], [0.704, 3.646, 15.979], [-4.454, 10.459, 15.929], [2.847, 8.003, 17.122], [-4.121, 2.758, 17.241], [-6.629, 6.262, 17.314], [-0.641, 5.499, 17.19], [-3.113, 8.854, 17.258], [-1.232, 2.541, 17.277], [-3.664, 6.026, 17.274], [2.249, 5.154, 17.295], [-0.289, 8.571, 17.222], [-2.824, 11.958, 17.286], [1.597, 9.632, 18.594], [-5.323, 4.462, 18.678], [0.675, 3.645, 18.648], [-1.791, 7.158, 18.802], [-4.48, 10.554, 18.574], [0.957, 6.979, 18.601], [-1.608, 10.354, 18.807], [0.035, 0.858, 18.55], [-2.479, 4.295, 18.663], [-5.086, 7.851, 18.681], [-1.168, 2.471, 20.118], [-3.766, 6.044, 20.021], [2.299, 5.237, 20.08], [-0.216, 8.602, 20.184], [-2.974, 12.078, 20.066], [-0.586, 5.43, 20.012], [-3.252, 8.947, 20.077], [2.804, 8.055, 20.078], [-4.041, 2.796, 20.043], [-6.741, 6.245, 20.054]]}, "structure_relaxed_in_r2scan": {"lattice_angstrom": [[4.324, 8.647, 0.0], [-8.647, 4.324, 0.0], [-3.865, -2.44, 38.797]], "species": ["Ni", "Ni", "Ni", "Ni", "Ni", "Ni", "Ni", "Ni", "Ni", "Ni", "Ta", "Ta", "Ta", "Ta", "Ga", "Ga", "Ga", "Ga", "Ga", "Ta", "Ni", "Ni", "Ni", "Ni", "Ni", "Ni", "Ni", "Ni", "Ni", "Ni", "Te", "Te", "Te", "Zn", "Ga", "Zn", "Te", "Te", "Zn", "Zn", "Zn", "Te", "Te", "Te", "Te", "Te", "Zn", "Zn", "Zn", "Zn", "Zn", "Te", "Te", "Te", "Te", "Te", "Zn", "Zn", "Zn", "Zn", "Zn", "Te", "Te", "Te", "Te", "Te", "Zn", "Zn", "Zn", "Zn", "Zn", "Te", "Te", "Te", "Te", "Te", "Zn", "Zn", "Zn", "Zn", "Zn", "Te", "Te", "Te", "Te", "Te", "Zn", "Zn", "Zn", "Zn", "Zn", "Te", "Te", "Te", "Te", "Te", "Zn", "Zn", "Zn", "Zn", "Zn", "Te", "Te", "Te", "Te", "Te", "Zn", "Zn", "Zn", "Te", "Te", "Te", "Te", "Zn", "Te", "Ni", "Ni", "Ni", "Ni", "Ni", "Ni", "Ni", "Ni", "Ni", "Ni", "Ta", "Ga", "Ga", "Ga", "Ga", "Ga", "Ta", "Ta", "Ta", "Ta", "Ni", "Ni", "Ni", "Ni", "Ni", "Ni", "Ni", "Ni", "Ni", "Ni", "Ta", "Ta", "Ta", "Ta", "Ta", "Ga", "Ga", "Ga", "Ga", "Ga", "Ni", "Ni", "Ni", "Ni", "Ni", "Ni", "Ni", "Ni", "Ni", "Ni", "Ta", "Ta", "Ta", "Ta", "Ta", "Ga", "Ga", "Ga", "Ga", "Ga"], "cartesian_positions_angstrom": [[-4.232, 10.613, -17.446], [-1.358, 10.254, -17.451], [-1.695, 7.227, -17.386], [-2.271, 4.174, -17.31], [1.278, 6.789, -17.359], [1.832, 9.719, -17.31], [-4.893, 7.543, -17.129], [1.059, 3.545, -17.097], [-5.196, 4.768, -17.141], [-8.016, 5.161, -17.113], [-0.458, 5.405, -16.033], [3.131, 7.95, -16.003], [-3.875, 2.79, -15.967], [-2.993, 8.981, -15.924], [-2.517, 11.929, -15.929], [-5.973, 9.383, -15.82], [-0.05, 8.553, -15.956], [-3.452, 5.975, -15.818], [-0.808, 2.396, -15.772], [-6.427, 6.311, -15.465], [1.761, 9.624, -14.767], [-1.679, 7.298, -14.765], [1.198, 6.74, -14.774], [-2.18, 4.158, -14.724], [-1.341, 10.269, -14.495], [0.868, 3.903, -14.437], [-4.61, 7.912, -14.402], [-5.092, 4.371, -14.359], [-8.165, 4.665, -14.377], [-4.1, 10.622, -14.339], [-0.555, 5.692, -13.182], [2.804, 7.827, -13.162], [-3.629, 2.575, -13.12], [-2.77, 8.933, -13.015], [-2.473, 11.867, -12.95], [-5.948, 9.259, -12.944], [0.4, 2.164, -12.664], [-4.589, 6.176, -12.63], [-2.38, 6.305, -11.163], [-1.788, 2.104, -11.081], [-6.431, 6.401, -10.766], [-2.171, 8.701, -10.241], [2.217, 4.554, -10.094], [-6.55, 3.979, -9.964], [2.143, 8.541, -9.844], [-2.14, 4.246, -9.673], [-4.273, 8.678, -8.554], [-0.022, 8.705, -8.46], [4.28, 8.611, -8.359], [0.145, 4.39, -8.355], [-4.445, 4.276, -8.336], [-0.032, 10.782, -6.845], [-4.333, 6.518, -6.946], [-4.314, 10.757, -6.877], [0.04, 2.175, -6.894], [-0.006, 6.549, -6.886], [2.162, 6.486, -5.35], [-2.162, 2.162, -5.35], [-2.162, 6.486, -5.35], [-2.162, 10.809, -5.35], [-6.486, 6.486, -5.35], [2.162, 8.647, -3.822], [-2.162, 4.324, -3.822], [-2.162, 8.647, -3.822], [-6.486, 4.324, -3.822], [-6.486, 8.647, -3.822], [-4.324, 8.647, -2.293], [0.0, 0.0, -2.293], [0.0, 4.324, -2.293], [0.0, 8.647, -2.293], [-4.324, 4.324, -2.293], [-4.324, 10.809, -0.764], [0.0, 2.162, -0.764], [0.0, 6.486, -0.764], [0.0, 10.809, -0.764], [-4.324, 6.486, -0.764], [-2.162, 6.486, 0.764], [-2.162, 10.809, 0.764], [-6.486, 6.486, 0.764], [2.162, 6.486, 0.764], [-2.162, 2.162, 0.764], [-2.162, 8.647, 2.293], [-6.486, 4.324, 2.293], [-6.486, 8.647, 2.293], [2.162, 8.647, 2.293], [-2.162, 4.324, 2.293], [0.0, 4.324, 3.822], [0.0, 8.647, 3.822], [-4.324, 4.324, 3.822], [-4.324, 8.647, 3.822], [-8.647, 4.324, 3.822], [0.0, 6.486, 5.35], [0.0, 10.809, 5.35], [-4.324, 6.486, 5.35], [-4.324, 10.809, 5.35], [0.0, 2.162, 5.35], [-6.449, 6.442, 6.938], [2.169, 6.498, 6.973], [-2.162, 1.989, 6.841], [-2.174, 6.616, 6.827], [-2.158, 10.802, 6.883], [-2.463, 8.659, 8.384], [-2.272, 4.294, 8.211], [-6.602, 4.312, 8.403], [2.364, 8.63, 8.478], [-6.412, 8.705, 8.795], [-0.058, 8.54, 9.217], [-0.18, 4.506, 9.654], [-4.402, 3.923, 9.678], [-0.388, 6.704, 11.187], [-0.182, 10.305, 11.225], [-4.101, 5.975, 11.644], [-1.024, 2.623, 11.681], [2.432, 5.066, 11.571], [-3.248, 12.216, 11.745], [-2.194, 7.126, 12.983], [1.495, 10.102, 13.084], [-1.869, 10.496, 13.068], [1.205, 6.815, 13.041], [-2.537, 4.345, 13.242], [-5.189, 7.786, 13.201], [-5.71, 4.793, 13.284], [-4.729, 10.731, 13.222], [0.547, 3.932, 13.2], [0.075, 0.964, 13.307], [-0.363, 8.638, 14.016], [-3.369, 9.002, 14.301], [2.649, 8.233, 14.344], [-4.322, 3.042, 14.351], [-0.762, 5.636, 14.374], [-6.863, 6.561, 14.491], [-3.87, 6.066, 14.487], [-1.243, 2.674, 14.542], [2.226, 5.183, 14.487], [-3.027, 12.092, 14.566], [-1.937, 7.429, 15.679], [-1.571, 10.192, 15.664], [1.211, 9.848, 15.694], [0.816, 7.051, 15.755], [0.045, 0.93, 15.897], [-5.562, 4.767, 15.907], [-2.59, 4.374, 15.885], [-5.132, 7.819, 15.94], [0.495, 3.902, 15.953], [-4.694, 10.733, 15.904], [2.637, 8.212, 17.178], [-4.281, 2.958, 17.195], [-6.851, 6.482, 17.29], [-0.813, 5.668, 17.224], [-3.324, 9.068, 17.216], [-1.307, 2.599, 17.291], [-3.773, 6.116, 17.28], [2.15, 5.255, 17.282], [-0.399, 8.674, 17.23], [-2.926, 12.059, 17.292], [1.35, 9.898, 18.636], [-5.511, 4.682, 18.665], [0.454, 3.896, 18.66], [-2.004, 7.407, 18.764], [-4.682, 10.811, 18.594], [0.863, 7.053, 18.639], [-1.676, 10.379, 18.768], [-0.011, 0.855, 18.604], [-2.564, 4.305, 18.665], [-5.139, 7.871, 18.653], [-1.264, 2.562, 20.136], [-3.836, 6.101, 20.047], [2.196, 5.286, 20.057], [-0.327, 8.692, 20.194], [-3.028, 12.141, 20.109], [-0.766, 5.639, 20.047], [-3.451, 9.126, 20.065], [2.664, 8.218, 20.089], [-4.236, 2.978, 20.051], [-6.917, 6.42, 20.04]]}}], "notes_on_the_results": {"notes": ["in cells 1, 2 and 3 the two interfaces together are rich in the semiconductor's anions, as the search could choose among a face's endings and add atoms; a real contact with fewer to draw on could have another barrier", "the chemical potentials given are in the middle of the range that the two crystals allow; the search could add or remove atoms at those, as if from a reservoir, and the interface energy includes what that gained; had the two crystals been their only source, with pure elements left over, the same cells would give about 1.5 J/m², or less if those elements reacted in turn", "at hole barriers under −0.01 eV the Fermi level is inside r²SCAN's own valence band, whose holes may hold the barrier up", "the calculated gap is 0.2 to 0.4 eV narrower than the measured one"]}, "run_times": ["structure search with the learned potential PET-MAD, 3 runs (63 to 175 atoms): 434 to 1,012 s each on 16 vCPUs (AMD EPYC).", "r²SCAN relaxation in our DFT code, 3 runs (63 to 175 atoms): 97 to 2,259 s each on 16 vCPUs (AMD EPYC, Intel Xeon).", "r²SCAN single point in our DFT code (63 atoms): 181 s on 16 vCPUs (AMD EPYC).", "r²SCAN single point in our DFT code (143 atoms): 177 s on 16 vCPUs (AMD EPYC).", "r²SCAN single point in our DFT code (175 atoms): 465 s on 60 vCPUs (AMD EPYC)."]}